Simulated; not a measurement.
{"series": "Responses to fields and strains: Fluorite oxides with 6 Sm on cation sites and 3 anion vacancies, in a cell of 32 formula units, stress-free", "what_changes": "the host", "about": "These values are gathered from the members' own records, and the series may have further members that aren't given here. A pair of members is compared in the methods that have both. The methods disagree on it if two put it in opposite orders, each by more than any stated margin, and it's otherwise too close to tell if one is within that margin. Signs are counted likewise. A percentage is null where the mean size is within the margin. Agreement between methods doesn't show that they're right.", "quantities": [{"quantity": "the polar phase's mean static permittivity", "methods_and_checks": ["DFT, for one domain at 0 K, from structures that the learned potential PET-MAD proposed. Each functional has its own relaxations. Against measurements, the static permittivity of stress-free cells in r²SCAN+rVV10 had errors of −31 to +145% (8 values) in HfO2 and its alloys and −11 to +27% (6 values) in ZrO2 and its alloys."], "members": [{"member": "Hf0.5Zr0.5O2", "note": "In every method the polar cell lies 31 to 33% of the way from the pure phase to the antipolar phase, so its piezoelectric constants can be far from an undistorted one's. Of two searches for the stress-free polar phase, before any neutral vacancy was added, the less distorted cell was kept, which lay 33% of the way to another phase or variant. The other, at 38%, was 26 meV per formula unit lower in r²SCAN+rVV10.", "r²SCAN+rVV10": 26.8, "r²SCAN": 26.2, "PBEsol": 27.2, "HSE06": 24.9}, {"member": "HfO2", "note": "In every method the polar cell lies 35 to 39% of the way from the pure phase to the tetragonal phase, so its piezoelectric constants can be far from an undistorted one's.", "r²SCAN+rVV10": 23.8, "r²SCAN": 24.9, "PBEsol": 25.8, "LDA": 24.7, "HSE06": 24.4}, {"member": "ZrO2", "note": "In every method the polar cell lies 41 to 43% of the way from the pure phase to the tetragonal phase, so its piezoelectric constants can be far from an undistorted one's. The polar phase's ions don't respond linearly to fields of ±1 MV/cm in r²SCAN+rVV10, so its linear values may hold only for much smaller ones.", "r²SCAN+rVV10": 30.5, "r²SCAN": 30.9, "PBEsol": 31.0, "HSE06": 29.9}], "agreement": {"margin": 0.3, "all methods": {"on_each_member's_sign": {"agree": 3, "disagree": 0}, "on_each_pair's_order": {"agree": 3, "disagree": 0}}, "r²SCAN against r²SCAN+rVV10": {"on_each_member's_sign": {"agree": 3, "disagree": 0}, "on_each_pair's_order": {"agree": 3, "disagree": 0}, "mean_difference": 0.3, "mean_absolute_difference_as_percent_of_the_mean_size": 2.6, "mean_absolute_difference_in_changes_between_members_as_percent_of_their_mean_size": 25.4}, "PBEsol against r²SCAN+rVV10": {"on_each_member's_sign": {"agree": 3, "disagree": 0}, "on_each_pair's_order": {"agree": 3, "disagree": 0}, "mean_difference": 0.967, "mean_absolute_difference_as_percent_of_the_mean_size": 3.6, "mean_absolute_difference_in_changes_between_members_as_percent_of_their_mean_size": 23.9}, "HSE06 against r²SCAN+rVV10": {"on_each_member's_sign": {"agree": 3, "disagree": 0}, "on_each_pair's_order": {"agree": 3, "disagree": 0}, "mean_difference": -0.633, "mean_absolute_difference_as_percent_of_the_mean_size": 3.8, "mean_absolute_difference_in_changes_between_members_as_percent_of_their_mean_size": 37.3}}}, {"quantity": "the polar phase's e33, in C/m²", "methods_and_checks": ["DFT, for one domain at 0 K, from structures that the learned potential PET-MAD proposed. Each functional has its own relaxations. Signs are for an axis along the polarisation, as counted from the fluorite structure. This quantity wasn't checked against measurements in HfO2 or ZrO2."], "members": [{"member": "Hf0.5Zr0.5O2", "note": "In every method the polar cell lies 31 to 33% of the way from the pure phase to the antipolar phase, so its piezoelectric constants can be far from an undistorted one's. Of two searches for the stress-free polar phase, before any neutral vacancy was added, the less distorted cell was kept, which lay 33% of the way to another phase or variant. The other, at 38%, was 26 meV per formula unit lower in r²SCAN+rVV10.", "r²SCAN": -0.6, "PBEsol": -0.57, "HSE06": -0.53}, {"member": "HfO2", "note": "In every method the polar cell lies 35 to 39% of the way from the pure phase to the tetragonal phase, so its piezoelectric constants can be far from an undistorted one's.", "r²SCAN": -0.54, "PBEsol": -0.56, "LDA": -0.77, "HSE06": -0.52}, {"member": "ZrO2", "note": "In every method the polar cell lies 41 to 43% of the way from the pure phase to the tetragonal phase, so its piezoelectric constants can be far from an undistorted one's. The polar phase's ions don't respond linearly to fields of ±1 MV/cm in r²SCAN+rVV10, so its linear values may hold only for much smaller ones.", "r²SCAN": -0.05, "PBEsol": 0.11, "HSE06": -0.19}]}, {"quantity": "the polar phase's d33 with its plane clamped, in pm/V", "methods_and_checks": ["DFT, for one domain at 0 K, from structures that the learned potential PET-MAD proposed. Each functional has its own relaxations. Signs are for an axis along the polarisation, as counted from the fluorite structure. This quantity wasn't checked against measurements in HfO2 or ZrO2."], "members": [{"member": "Hf0.5Zr0.5O2", "note": "In every method the polar cell lies 31 to 33% of the way from the pure phase to the antipolar phase, so its piezoelectric constants can be far from an undistorted one's. Of two searches for the stress-free polar phase, before any neutral vacancy was added, the less distorted cell was kept, which lay 33% of the way to another phase or variant. The other, at 38%, was 26 meV per formula unit lower in r²SCAN+rVV10.", "r²SCAN": -1.65, "PBEsol": -1.6, "HSE06": -1.39}, {"member": "HfO2", "note": "In every method the polar cell lies 35 to 39% of the way from the pure phase to the tetragonal phase, so its piezoelectric constants can be far from an undistorted one's.", "r²SCAN": -1.47, "PBEsol": -1.55, "LDA": -2.03, "HSE06": -1.38}, {"member": "ZrO2", "note": "In every method the polar cell lies 41 to 43% of the way from the pure phase to the tetragonal phase, so its piezoelectric constants can be far from an undistorted one's. The polar phase's ions don't respond linearly to fields of ±1 MV/cm in r²SCAN+rVV10, so its linear values may hold only for much smaller ones.", "r²SCAN": -0.13, "PBEsol": 0.3, "HSE06": -0.5}]}, {"quantity": "the tetragonal phase's mean static permittivity", "methods_and_checks": ["DFT, for one domain at 0 K, from structures that the learned potential PET-MAD proposed. Each functional has its own relaxations. Against measurements, the static permittivity of stress-free cells in r²SCAN+rVV10 had errors of −31 to +145% (8 values) in HfO2 and its alloys and −11 to +27% (6 values) in ZrO2 and its alloys."], "members": [{"member": "Hf0.5Zr0.5O2", "note": "In r²SCAN+rVV10 it's nearer to the cubic phase than to the tetragonal one. In every method the tetragonal cell has distorted with the cell's own period, and only 31 to 43% of the Hf and Zr that could have eight bonds keep them. That can halve its permittivity.", "r²SCAN+rVV10": 29.0, "r²SCAN": 32.6, "PBEsol": 29.7, "LDA": 26.7, "HSE06": 30.9}, {"member": "HfO2", "note": "In r²SCAN+rVV10 it's nearer to the cubic phase than to the tetragonal one. In every method the tetragonal cell has distorted with the cell's own period, and only 25 to 37% of the Hf and Zr that could have eight bonds keep them. That can halve its permittivity. In r²SCAN+rVV10 the tetragonal cell would deform if it were wholly free, so its permittivity is only that of a held cell. The other methods weren't tested for that.", "PBEsol": 32.0, "LDA": 26.7, "HSE06": 28.8}, {"member": "ZrO2", "note": "In r²SCAN+rVV10 it's nearer to the cubic phase than to the tetragonal one. In r²SCAN+rVV10, r²SCAN, PBEsol and HSE06 the tetragonal cell has distorted with the cell's own period, and only 43 to 74% of the Hf and Zr that could have eight bonds keep them. That can halve its permittivity. In r²SCAN+rVV10 the tetragonal cell would deform if it were wholly free, so its permittivity is only that of a held cell. The other methods weren't tested for that.", "PBEsol": 40.1, "LDA": 32.7, "HSE06": 33.0}]}, {"quantity": "the monoclinic phase's mean static permittivity", "methods_and_checks": ["DFT, for one domain at 0 K, from structures that the learned potential PET-MAD proposed. Each functional has its own relaxations. Against measurements, the static permittivity of stress-free cells in r²SCAN+rVV10 had errors of −31 to +145% (8 values) in HfO2 and its alloys and −11 to +27% (6 values) in ZrO2 and its alloys."], "members": [{"member": "Hf0.5Zr0.5O2", "r²SCAN+rVV10": 18.3, "r²SCAN": 18.8, "PBEsol": 19.1, "LDA": 18.0, "HSE06": 18.1}, {"member": "HfO2", "r²SCAN+rVV10": 17.3, "r²SCAN": 17.8, "PBEsol": 18.1, "LDA": 17.2, "HSE06": 17.1}, {"member": "ZrO2", "r²SCAN+rVV10": 19.5, "r²SCAN": 20.0, "PBEsol": 20.2, "LDA": 19.0, "HSE06": 19.2}], "agreement": {"margin": 0.2, "all methods": {"on_each_member's_sign": {"agree": 3, "disagree": 0}, "on_each_pair's_order": {"agree": 3, "disagree": 0}}, "r²SCAN against r²SCAN+rVV10": {"on_each_member's_sign": {"agree": 3, "disagree": 0}, "on_each_pair's_order": {"agree": 3, "disagree": 0}, "mean_difference": 0.5, "mean_absolute_difference_as_percent_of_the_mean_size": 2.7, "mean_absolute_difference_in_changes_between_members_as_percent_of_their_mean_size": 0.0}, "PBEsol against r²SCAN+rVV10": {"on_each_member's_sign": {"agree": 3, "disagree": 0}, "on_each_pair's_order": {"agree": 3, "disagree": 0}, "mean_difference": 0.767, "mean_absolute_difference_as_percent_of_the_mean_size": 4.2, "mean_absolute_difference_in_changes_between_members_as_percent_of_their_mean_size": 4.5}, "LDA against r²SCAN+rVV10": {"on_each_member's_sign": {"agree": 3, "disagree": 0}, "on_each_pair's_order": {"agree": 3, "disagree": 0}, "mean_difference": -0.3, "mean_absolute_difference_as_percent_of_the_mean_size": 1.6, "mean_absolute_difference_in_changes_between_members_as_percent_of_their_mean_size": 18.2}, "HSE06 against r²SCAN+rVV10": {"on_each_member's_sign": {"agree": 3, "disagree": 0}, "on_each_pair's_order": {"agree": 3, "disagree": 0}, "mean_difference": -0.233, "mean_absolute_difference_as_percent_of_the_mean_size": 1.3, "mean_absolute_difference_in_changes_between_members_as_percent_of_their_mean_size": 4.5}}}]}